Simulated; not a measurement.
{"material": "amorphous B₂O₃ on monolayer MoSe₂", "family": "amorphous insulators on monolayer channels", "design": {"channel": "MoSe2", "host": "B", "guest": null, "share": 0.2, "nitrogen": 0}, "what": "one periodic stack of amorphous B₂O₃ and monolayer MoSe₂, with two interfaces", "formula": "Mo12B62H8O97Se24", "method": "A stack is periodic, with one perfect trigonal prismatic sheet of 12 formula units between the two faces of a film of the insulator. The film was melted and quenched alone by the learned potential PET-MAD, with every mass set to 25 u, and four hydrogens on each face, which extra anions balance (two H₂O in an oxide). Restraints kept it within 21 Å, the anions apart, and each hydrogen on an anion near its face. That potential, with D3's dispersion, laid the sheet on the film and set the stack's height. Then r²SCAN+rVV10 relaxed its atoms for up to about eight steps at Γ, and r²SCAN at one other k-point lined up the sheet and the film's middle by the potentials at their atoms. The insulator's edges are medians over 6 cells of the glass alone, which PET-MAD quenched and r²SCAN relaxed. They are from PBE0 with 1/ε∞ of exact exchange, in one snapshot of PET-MAD's zero-point and 300 K vibrations. The sheet is cut from the 2H crystal, as r²SCAN+rVV10 relaxes that. Its edges are the free sheet's in HSE06, each moved as spin–orbit coupling moves r²SCAN's. The code is our DFT code, but for the crystal, the spin–orbit shifts and the glass's ε∞, which are VASP's.", "check_against_measurements": {"summary": "This method failed its check, against 20 barriers for holes by photoemission on MoS₂ and WS₂ of one or more layers. A change of insulator was 1.31 eV off (root mean square), where 0.5 was allowed and predicting no change gives 1.28. The values were 1.0 eV off, and the worst, one each of TiO₂ and ZnO, 2.5 eV. Three changes of channel on silica were 0.95 eV off, against 0.57. Six conduction edges by internal photoemission were from 0.4 eV too low to 1.4 eV too high. These figures are from before hydrogen was tethered to the anions in the melt. The channel's gap, which the barrier for electrons subtracts, is unchecked, as are the density, the permittivity and the bonds.", "properties": {}}, "caveats": ["The barriers rest on the dipoles of the film's faces, which the potential and the assumed amount of hydrogen set, and the standard errors leave that out. The potential feels no long-range field, and nothing keeps a film unpolarised. So a stack's barriers are for the film's middle, between faces whose own can differ by 2 eV. An insulator that is grown on a sheet may meet it quite differently, and its screening of the sheet's gap isn't included.", "A stack has a gap if r²SCAN gives it over 0.3 eV at its one k-point. The others are averaged in, and the mean is unsound if they are the majority.", "By our own rule, a cell is partly crystallised if its cations' strongest Bragg peak is over half a perfect crystal's. Glassy ones have 0.15 to 0.4 of it, and some lie between.", "The hybrid's gaps of these glasses can miss those of real films by about 2 eV either way. Silica's is 9.9 eV against a measured 8.9 (Afanas'ev and Stesmans, 2000).", "The quick quench leaves defects in some films, such as molecules of water, or silicon with under four anions."], "this_stack": {"electron_barrier_ev": 4.332, "hole_barrier_ev": 4.253, "r2scan_gap_at_one_k_point_ev": 2.0}, "mean_of_all_stacks": {"electron_barrier_ev": 3.11, "hole_barrier_ev": 5.475, "percent_with_a_gap": 100.0}, "partly_crystallised": false, "strongest_bragg_peak_of_the_cations": 0.169, "closest_pair_across_without_hydrogen": {"atoms": "Se–O", "angstrom": 3.15}, "hydrogens_on_no_anion": 0, "oxygens_with_two_or_more_hydrogens": 1, "quench_ps": 14.7, "structure_from_learned_potential": {"lattice_angstrom": [[11.46, 0.0, 0.0], [-5.73, 9.924, 0.0], [0.0, 0.0, 27.956]], "sites_fractional": [["Mo", 0.1481, 0.6572, 0.0605], ["Se", 0.8146, 0.3239, 0.0011], ["Se", 0.816, 0.3243, 0.1196], ["Mo", 0.3153, 0.9908, 0.0613], ["Se", 0.9823, 0.6574, 0.0011], ["Se", 0.9818, 0.6568, 0.1199], ["Mo", 0.1494, 0.1563, 0.0608], ["Se", 0.8164, 0.8237, 0.0009], ["Se", 0.8142, 0.8229, 0.1189], ["Mo", 0.3155, 0.49, 0.0601], ["Se", 0.9836, 0.157, 0.0015], ["Se", 0.9809, 0.1566, 0.119], ["Mo", 0.482, 0.823, 0.0608], ["Se", 0.1494, 0.4914, 0.0009], ["Se", 0.1484, 0.4903, 0.1187], ["Mo", 0.482, 0.3234, 0.0604], ["Se", 0.1491, 0.9893, 0.002], ["Se", 0.148, 0.99, 0.1204], ["Mo", 0.6481, 0.6559, 0.0599], ["Se", 0.3155, 0.323, 0.0011], ["Se", 0.3154, 0.3238, 0.1196], ["Mo", 0.8147, 0.9898, 0.0601], ["Se", 0.4815, 0.6569, 0.0009], ["Se", 0.4823, 0.6559, 0.1193], ["Mo", 0.6484, 0.1572, 0.0607], ["Se", 0.3156, 0.8254, 0.0024], ["Se", 0.3153, 0.8232, 0.1201], ["Mo", 0.8158, 0.491, 0.0604], ["Se", 0.4816, 0.1563, 0.0014], ["Se", 0.4824, 0.1576, 0.1199], ["Mo", 0.9825, 0.8232, 0.0607], ["Se", 0.6485, 0.4894, 0.001], ["Se", 0.6486, 0.4903, 0.1191], ["Mo", 0.9821, 0.3243, 0.0599], ["Se", 0.6472, 0.9898, 0.0014], ["Se", 0.6489, 0.9904, 0.1198], ["B", 0.6786, 0.2035, 0.5566], ["B", 0.6947, 0.2293, 0.2505], ["O", 0.2524, 0.0466, 0.3961], ["O", 0.8863, 0.1959, 0.3131], ["B", 0.0752, 0.2353, 0.3891], ["B", 0.5549, 0.2808, 0.8353], ["O", 0.628, 0.2757, 0.2234], ["O", 0.5171, 0.7322, 0.515], ["O", 0.4151, 0.762, 0.3373], ["O", 0.9947, 0.6566, 0.7347], ["B", 0.51, 0.1865, 0.5552], ["O", 0.7529, 0.7619, 0.6714], ["O", 0.8882, 0.7553, 0.7782], ["B", 0.0114, 0.2181, 0.7491], ["B", 0.5144, 0.886, 0.3525], ["O", 0.6062, 0.9524, 0.4789], ["O", 0.6554, 0.0196, 0.7787], ["B", 0.38, 0.4405, 0.5333], ["O", 0.0363, 0.8833, 0.4282], ["O", 0.9657, 0.6288, 0.3224], ["O", 0.7722, 0.8655, 0.7469], ["O", 0.162, 0.5387, 0.689], ["B", 0.7869, 0.1002, 0.7827], ["B", 0.3277, 0.206, 0.5162], ["O", 0.7209, 0.5752, 0.2385], ["B", 0.2215, 0.6359, 0.6549], ["O", 0.8083, 0.4913, 0.4723], ["O", 0.3437, 0.7415, 0.8976], ["O", 0.323, 0.0096, 0.8578], ["O", 0.6241, 0.2647, 0.5263], ["O", 0.4069, 0.4747, 0.3454], ["O", 0.2395, 0.1253, 0.9016], ["B", 0.2678, 0.1613, 0.2951], ["O", 0.2757, 0.9069, 0.7195], ["B", 0.8944, 0.3172, 0.3057], ["B", 0.321, 0.1428, 0.4301], ["B", 0.1747, 0.3472, 0.234], ["O", 0.8297, 0.8947, 0.6003], ["B", 0.7914, 0.0303, 0.8785], ["O", 0.4735, 0.8893, 0.7265], ["O", 0.0571, 0.882, 0.7202], ["O", 0.0511, 0.1378, 0.7722], ["B", 0.4346, 0.0355, 0.8321], ["B", 0.998, 0.7604, 0.3308], ["B", 0.5203, 0.9505, 0.769], ["B", 0.8678, 0.9676, 0.508], ["B", 0.7973, 0.8785, 0.6971], ["B", 0.1143, 0.8445, 0.5513], ["O", 0.9605, 0.3546, 0.8576], ["O", 0.3632, 0.2564, 0.3192], ["O", 0.0801, 0.2188, 0.2305], ["O", 0.67, 0.6587, 0.5981], ["O", 0.9798, 0.9633, 0.4963], ["O", 0.3251, 0.5216, 0.5272], ["O", 0.5003, 0.4814, 0.5545], ["O", 0.1828, 0.6576, 0.3265], ["B", 0.3515, 0.8525, 0.7047], ["O", 0.5363, 0.9102, 0.4001], ["O", 0.8636, 0.3316, 0.445], ["B", 0.1327, 0.9264, 0.3942], ["B", 0.8652, 0.2206, 0.4289], ["O", 0.0312, 0.1367, 0.3543], ["O", 0.6707, 0.3966, 0.8454], ["O", 0.9922, 0.2412, 0.4216], ["O", 0.5829, 0.4466, 0.463], ["O", 0.3099, 0.7197, 0.5363], ["B", 0.3837, 0.6588, 0.5266], ["O", 0.5524, 0.1605, 0.8348], ["O", 0.8078, 0.4743, 0.7761], ["B", 0.4248, 0.5891, 0.8383], ["O", 0.314, 0.7643, 0.6678], ["B", 0.2891, 0.6565, 0.3474], ["O", 0.3157, 0.4094, 0.2431], ["O", 0.799, 0.3222, 0.2781], ["O", 0.5554, 0.4505, 0.2932], ["B", 0.4408, 0.3972, 0.3192], ["B", 0.5263, 0.7307, 0.2547], ["B", 0.6467, 0.8134, 0.8447], ["O", 0.9048, 0.9912, 0.8878], ["O", 0.3934, 0.6565, 0.2394], ["O", 0.3029, 0.3092, 0.5178], ["O", 0.171, 0.0669, 0.82], ["B", 0.7052, 0.5102, 0.4875], ["O", 0.2853, 0.1198, 0.4773], ["O", 0.1984, 0.9705, 0.6517], ["B", 0.8596, 0.1402, 0.5639], ["O", 0.8554, 0.0003, 0.678], ["B", 0.8807, 0.2254, 0.8664], ["O", 0.59, 0.9841, 0.3199], ["O", 0.4317, 0.9379, 0.8044], ["O", 0.0499, 0.0538, 0.634], ["B", 0.556, 0.3398, 0.4339], ["O", 0.8756, 0.1775, 0.7499], ["B", 0.9956, 0.4888, 0.8642], ["B", 0.6122, 0.982, 0.2719], ["O", 0.0875, 0.8301, 0.5032], ["O", 0.2954, 0.5507, 0.8512], ["O", 0.3888, 0.1762, 0.553], ["B", 0.2933, 0.4475, 0.3714], ["O", 0.8963, 0.1283, 0.6076], ["O", 0.8764, 0.9905, 0.2965], ["O", 0.5192, 0.7216, 0.8335], ["O", 0.2516, 0.3037, 0.8092], ["B", 0.1767, 0.9193, 0.6958], ["O", 0.2114, 0.3235, 0.3897], ["O", 0.1773, 0.0748, 0.27], ["O", 0.1002, 0.939, 0.5752], ["O", 0.1638, 0.4637, 0.23], ["B", 0.9794, 0.7661, 0.744], ["O", 0.7435, 0.8575, 0.4982], ["O", 0.8006, 0.2204, 0.5556], ["B", 0.7934, 0.4649, 0.8241], ["B", 0.2482, 0.072, 0.8586], ["O", 0.9967, 0.4343, 0.325], ["O", 0.5871, 0.8664, 0.2486], ["O", 0.6679, 0.9155, 0.8758], ["O", 0.6579, 0.0959, 0.2453], ["B", 0.0343, 0.8932, 0.4772], ["B", 0.0813, 0.4426, 0.7195], ["B", 0.7548, 0.775, 0.6217], ["B", 0.6343, 0.9931, 0.432], ["B", 0.8069, 0.8092, 0.7815], ["B", 0.7751, 0.3768, 0.4469], ["O", 0.9822, 0.447, 0.7461], ["O", 0.436, 0.2766, 0.8261], ["B", 0.3031, 0.5255, 0.2382], ["B", 0.1603, 0.1698, 0.7997], ["O", 0.6549, 0.3109, 0.4222], ["O", 0.2648, 0.5489, 0.3757], ["O", 0.5628, 0.1271, 0.5853], ["O", 0.1007, 0.3354, 0.7279], ["B", 0.623, 0.5677, 0.2679], ["B", 0.1127, 0.9883, 0.6207], ["B", 0.0459, 0.5714, 0.3248], ["B", 0.383, 0.3599, 0.8224], ["B", 0.8982, 0.8866, 0.2847], ["O", 0.7597, 0.8104, 0.8284], ["O", 0.7521, 0.1013, 0.4173], ["O", 0.1979, 0.6042, 0.6079], ["B", 0.9317, 0.1082, 0.3218], ["O", 0.7254, 0.5913, 0.5256], ["O", 0.8785, 0.0855, 0.523], ["B", 0.6208, 0.8499, 0.4982], ["O", 0.8258, 0.1485, 0.9064], ["B", 0.6319, 0.583, 0.5583], ["B", 0.2525, 0.6253, 0.8762], ["B", 0.2188, 0.6955, 0.5718], ["O", 0.1488, 0.7615, 0.5746], ["O", 0.9059, 0.5282, 0.8533], ["O", 0.1178, 0.5821, 0.8804], ["B", 0.9298, 0.5288, 0.7517], ["O", 0.9112, 0.8025, 0.3157], ["B", 0.9097, 0.0204, 0.6288], ["O", 0.4618, 0.4944, 0.8306], ["O", 0.8885, 0.8541, 0.2366], ["O", 0.5964, 0.6721, 0.2706], ["O", 0.8428, 0.1175, 0.8317], ["O", 0.4307, 0.2599, 0.4155], ["O", 0.1126, 0.8491, 0.3544], ["H", 0.7831, 0.6673, 0.2285], ["H", 0.8692, 0.9136, 0.2183], ["H", 0.111, 0.155, 0.2397], ["H", 0.6617, 0.3707, 0.2293], ["H", 0.8764, 0.9131, 0.8649], ["H", 0.3033, 0.7883, 0.9127], ["H", 0.8965, 0.9558, 0.9204], ["H", 0.1758, 0.1566, 0.9012]]}, "structure_after_r2scan": {"lattice_angstrom": [[11.46, 0.0, 0.0], [-5.73, 9.924, 0.0], [0.0, 0.0, 27.956]], "sites_fractional": [["Mo", 0.0936, 0.6178, 0.0652], ["Se", 0.7603, 0.2851, 0.0054], ["Se", 0.7616, 0.2849, 0.1244], ["Mo", 0.2613, 0.9527, 0.0656], ["Se", 0.9277, 0.6185, 0.0057], ["Se", 0.9275, 0.618, 0.125], ["Mo", 0.0948, 0.1178, 0.0656], ["Se", 0.762, 0.7853, 0.0055], ["Se", 0.7603, 0.7846, 0.1242], ["Mo", 0.2604, 0.4515, 0.065], ["Se", 0.929, 0.1172, 0.0058], ["Se", 0.9271, 0.1183, 0.1245], ["Mo", 0.4283, 0.7851, 0.0653], ["Se", 0.0943, 0.4519, 0.0052], ["Se", 0.0922, 0.4501, 0.1239], ["Mo", 0.4282, 0.2851, 0.0651], ["Se", 0.0947, 0.9517, 0.006], ["Se", 0.0946, 0.9516, 0.1253], ["Mo", 0.5941, 0.6176, 0.0648], ["Se", 0.2608, 0.2849, 0.0059], ["Se", 0.2618, 0.2855, 0.1246], ["Mo", 0.7606, 0.9516, 0.065], ["Se", 0.4274, 0.6182, 0.0056], ["Se", 0.4278, 0.6178, 0.1244], ["Mo", 0.5942, 0.1182, 0.0652], ["Se", 0.2609, 0.7861, 0.0067], ["Se", 0.261, 0.7846, 0.1248], ["Mo", 0.761, 0.4518, 0.0651], ["Se", 0.4276, 0.1183, 0.0057], ["Se", 0.4285, 0.1192, 0.125], ["Mo", 0.9284, 0.7852, 0.0654], ["Se", 0.5944, 0.4512, 0.0054], ["Se", 0.5943, 0.4518, 0.1245], ["Mo", 0.9273, 0.2845, 0.0644], ["Se", 0.594, 0.9517, 0.0056], ["Se", 0.5946, 0.9519, 0.1249], ["B", 0.7114, 0.1847, 0.548], ["B", 0.7021, 0.2765, 0.2601], ["O", 0.295, 0.0884, 0.3862], ["O", 0.9014, 0.238, 0.3143], ["B", 0.1197, 0.2813, 0.3892], ["B", 0.5173, 0.2802, 0.8225], ["O", 0.6359, 0.3208, 0.2318], ["O", 0.5768, 0.7299, 0.5225], ["O", 0.4344, 0.8083, 0.3467], ["O", 0.9592, 0.6135, 0.7305], ["B", 0.5465, 0.1743, 0.5477], ["O", 0.7654, 0.7616, 0.6775], ["O", 0.854, 0.7122, 0.7767], ["B", 0.9515, 0.1537, 0.7268], ["B", 0.539, 0.9239, 0.3652], ["O", 0.653, 0.949, 0.4892], ["O", 0.6242, 0.9908, 0.7888], ["B", 0.4215, 0.4396, 0.5343], ["O", 0.1139, 0.8895, 0.4233], ["O", 0.9877, 0.6721, 0.3228], ["O", 0.7768, 0.8637, 0.7513], ["O", 0.1216, 0.4907, 0.6734], ["B", 0.757, 0.0656, 0.7817], ["B", 0.3751, 0.2123, 0.5105], ["O", 0.7295, 0.6127, 0.2361], ["B", 0.2134, 0.6024, 0.6505], ["O", 0.8562, 0.4982, 0.4778], ["O", 0.3049, 0.6951, 0.9002], ["O", 0.2891, 0.0143, 0.8511], ["O", 0.6546, 0.2376, 0.5151], ["O", 0.4425, 0.5215, 0.3558], ["O", 0.2195, 0.1387, 0.8969], ["B", 0.3027, 0.2294, 0.2891], ["O", 0.243, 0.8485, 0.7231], ["B", 0.9128, 0.3632, 0.3091], ["B", 0.3746, 0.1712, 0.422], ["B", 0.2047, 0.4242, 0.2379], ["O", 0.8461, 0.887, 0.6058], ["B", 0.7825, 0.0115, 0.8764], ["O", 0.4498, 0.851, 0.735], ["O", 0.0341, 0.843, 0.7223], ["O", 0.0178, 0.1107, 0.7582], ["B", 0.401, 0.0344, 0.8275], ["B", 0.0187, 0.8054, 0.3235], ["B", 0.4912, 0.9244, 0.7758], ["B", 0.9279, 0.9726, 0.5053], ["B", 0.811, 0.8786, 0.7027], ["B", 0.1641, 0.8576, 0.5505], ["O", 0.9312, 0.3312, 0.8474], ["O", 0.3847, 0.3094, 0.3209], ["O", 0.1088, 0.2964, 0.2329], ["O", 0.6997, 0.6477, 0.6048], ["O", 0.0336, 0.9705, 0.4844], ["O", 0.3728, 0.5268, 0.5292], ["O", 0.5366, 0.4727, 0.5583], ["O", 0.2037, 0.7021, 0.3346], ["B", 0.3288, 0.8036, 0.7108], ["O", 0.5659, 0.9287, 0.4129], ["O", 0.9243, 0.3574, 0.44], ["B", 0.1813, 0.9628, 0.3846], ["B", 0.9039, 0.2314, 0.4312], ["O", 0.1017, 0.2441, 0.3417], ["O", 0.6319, 0.3978, 0.8321], ["O", 0.0119, 0.2175, 0.4191], ["O", 0.6296, 0.45, 0.4666], ["O", 0.3748, 0.7344, 0.54], ["B", 0.4402, 0.6643, 0.531], ["O", 0.5162, 0.1605, 0.8247], ["O", 0.7741, 0.423, 0.768], ["B", 0.3964, 0.5858, 0.8255], ["O", 0.3041, 0.7142, 0.6754], ["B", 0.3102, 0.6986, 0.3546], ["O", 0.3416, 0.4818, 0.2527], ["O", 0.8147, 0.371, 0.2844], ["O", 0.5857, 0.503, 0.299], ["B", 0.4711, 0.4483, 0.325], ["B", 0.5628, 0.7912, 0.2624], ["B", 0.6275, 0.794, 0.8445], ["O", 0.8941, 0.972, 0.8884], ["O", 0.4323, 0.7302, 0.2444], ["O", 0.3464, 0.3131, 0.515], ["O", 0.1336, 0.0705, 0.8172], ["B", 0.7494, 0.5121, 0.4925], ["O", 0.3422, 0.138, 0.4691], ["O", 0.185, 0.9284, 0.6551], ["B", 0.8975, 0.1313, 0.5624], ["O", 0.8799, 0.0034, 0.6834], ["B", 0.8654, 0.2032, 0.8597], ["O", 0.6115, 0.0312, 0.3357], ["O", 0.4001, 0.9274, 0.8066], ["O", 0.0669, 0.0434, 0.6349], ["B", 0.6133, 0.3598, 0.4311], ["O", 0.8237, 0.1297, 0.7433], ["B", 0.9615, 0.4637, 0.855], ["B", 0.633, 0.0342, 0.2873], ["O", 0.1466, 0.8455, 0.5019], ["O", 0.2654, 0.5496, 0.8351], ["O", 0.4296, 0.1737, 0.5474], ["B", 0.3263, 0.4929, 0.3798], ["O", 0.9106, 0.1182, 0.6092], ["O", 0.9241, 0.0451, 0.3078], ["O", 0.497, 0.7156, 0.8322], ["O", 0.215, 0.2981, 0.7902], ["B", 0.1531, 0.8728, 0.6989], ["O", 0.2472, 0.374, 0.4032], ["O", 0.2227, 0.1581, 0.2578], ["O", 0.1267, 0.9373, 0.5747], ["O", 0.2024, 0.5437, 0.2286], ["B", 0.9478, 0.7232, 0.7431], ["O", 0.8011, 0.8616, 0.5001], ["O", 0.8335, 0.2005, 0.5458], ["B", 0.7579, 0.4398, 0.8148], ["B", 0.218, 0.0807, 0.8538], ["O", 0.021, 0.4786, 0.3268], ["O", 0.632, 0.9271, 0.265], ["O", 0.6583, 0.8975, 0.8761], ["O", 0.6561, 0.1411, 0.2601], ["B", 0.0982, 0.9044, 0.4712], ["B", 0.0251, 0.3841, 0.6974], ["B", 0.7734, 0.7676, 0.6276], ["B", 0.6695, 0.0034, 0.4441], ["B", 0.7881, 0.7822, 0.7836], ["B", 0.833, 0.3996, 0.4451], ["O", 0.9243, 0.3923, 0.7217], ["O", 0.398, 0.2729, 0.811], ["B", 0.3377, 0.6005, 0.2421], ["B", 0.1232, 0.1605, 0.7876], ["O", 0.7196, 0.3454, 0.4167], ["O", 0.2876, 0.5872, 0.3799], ["O", 0.6011, 0.1209, 0.5798], ["O", 0.0283, 0.2677, 0.6998], ["B", 0.6454, 0.6143, 0.2703], ["B", 0.1231, 0.9702, 0.6218], ["B", 0.0683, 0.6157, 0.3282], ["B", 0.3461, 0.3562, 0.8036], ["B", 0.9266, 0.9427, 0.2835], ["O", 0.7332, 0.7761, 0.8289], ["O", 0.7787, 0.1206, 0.4319], ["O", 0.2251, 0.6023, 0.6021], ["B", 0.9759, 0.1761, 0.3207], ["O", 0.764, 0.5861, 0.5324], ["O", 0.9491, 0.0868, 0.5273], ["B", 0.6767, 0.8492, 0.5046], ["O", 0.8179, 0.1342, 0.9015], ["B", 0.6666, 0.5753, 0.5638], ["B", 0.218, 0.6022, 0.869], ["B", 0.2714, 0.7085, 0.5707], ["O", 0.2155, 0.7885, 0.5733], ["O", 0.8664, 0.4972, 0.8456], ["O", 0.0827, 0.5583, 0.8716], ["B", 0.888, 0.4781, 0.7395], ["O", 0.9257, 0.8342, 0.3048], ["B", 0.9308, 0.0158, 0.6306], ["O", 0.4272, 0.4919, 0.81], ["O", 0.9151, 0.9352, 0.2347], ["O", 0.6228, 0.72, 0.2747], ["O", 0.833, 0.091, 0.8274], ["O", 0.4919, 0.2837, 0.4091], ["O", 0.1373, 0.9104, 0.3401], ["H", 0.7848, 0.6995, 0.2211], ["H", 0.9021, 0.0052, 0.2212], ["H", 0.1448, 0.2343, 0.24], ["H", 0.6779, 0.4184, 0.2329], ["H", 0.865, 0.8857, 0.8714], ["H", 0.263, 0.727, 0.9226], ["H", 0.8974, 0.9581, 0.9228], ["H", 0.16, 0.175, 0.898]]}, "definitions": "The barrier for holes is the channel's valence edge less the insulator's, and that for electrons is the insulator's conduction edge less the channel's. By our own rule, the glass's valence edge passes over one filled level for every 20 anions, which in oxides usually puts it 0.2 to 0.7 eV under the highest, and with nitrogen can put it further. Its conduction edge passes over up to as many empty levels that are spread over fewer than ten atoms.", "run_times": ["r²SCAN and HSE06 on the channel in our DFT code, 2 runs (3 to 12 atoms): 10 to 58 s each on 16 vCPUs (AMD EPYC).", "melt, quench and vibrations of the glass with PET-MAD, 6 runs (130 atoms): 1,594 to 1,760 s each on 4 vCPUs (Intel Xeon).", "r²SCAN relaxation of the glass in our DFT code, 6 runs (130 atoms): 505 to 1,236 s each on 16 vCPUs (AMD EPYC, Intel Xeon).", "levels of the glass in our DFT code, once with HSE06 and twice with dielectric-dependent PBE0, 6 runs (130 atoms): 222 to 370 s each on 16 vCPUs (AMD EPYC, Intel Xeon).", "melt and quench of the film with PET-MAD, 16 runs (167 atoms): 1,559 to 3,298 s each on 4 vCPUs (AMD EPYC, Intel Xeon).", "relaxation of the sheet on the film with PET-MAD and D3, 16 runs (203 atoms): 794 to 1,612 s each on 4 vCPUs (AMD EPYC).", "r²SCAN+rVV10 relaxation of the stack in our DFT code, 16 runs (203 atoms): 76 to 154 s each on 16 vCPUs (AMD EPYC, Intel Xeon)."]}